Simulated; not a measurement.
{"series": "surface segregation, as the crystal changes (dopant: Si; its sublattice: cation sites; face: (111)A-2×2; cover: none)", "what_changes": "the crystal", "about": "These values are gathered from the members' own records, and the series may have further members that aren't given here. A pair of members is compared in the methods that have both. The methods disagree on it if two put it in opposite orders, each by more than any stated margin, and it's otherwise too close to tell if one is within that margin. Signs are counted likewise. A percentage is null where the mean size is within the margin. Agreement between methods doesn't show that they're right.", "quantities": [{"quantity": "the segregation energy from a deep layer to the lowest site in the outermost layer of the atoms that it replaces, with any cover left in place, in eV", "methods_and_checks": ["Plane-wave PAW DFT on slabs in the DFT code, with no zero-point terms. The structures were relaxed with r²SCAN+rVV10, and any other method is a single point on those. This sort of step missed our check against measurements. Against 6 measured segregation enthalpies on Si(001) and Ge(001), r²SCAN+rVV10 was off by 0.29 eV on average (53% of their mean size), and too low in 4. On the same structures the error was 0.30 eV (53%) in HSE06-D3(BJ), 0.26 eV (47%) in rev-vdW-DF2, 0.28 eV (51%) in RPBE. Of 9 differences over 0.3 eV between those cases, r²SCAN+rVV10 had the right sign in 8, and was off by 0.39 eV (72%) on average. The references are all one laboratory's, from growth that may not have reached equilibrium, and no compound was checked. RPBE has no dispersion term, so can put a state that dispersion binds, as it does a large adsorbed molecule, far too high. The methods' agreement is therefore also counted without it. "], "members": [{"member": "GaAs", "note": "On a finer k-mesh, r²SCAN+rVV10 gives -0.34 eV.", "r²SCAN+rVV10": -0.4, "HSE06-D3(BJ)": -0.46, "rev-vdW-DF2": -0.17, "RPBE": -0.24}, {"member": "InP", "note": "Its own record lists a doubt. On a finer k-mesh, r²SCAN+rVV10 gives -0.38 eV.", "r²SCAN+rVV10": -0.44, "HSE06-D3(BJ)": -0.51, "rev-vdW-DF2": -0.05, "RPBE": -0.22}], "agreement": {"margin": 0.03, "all methods but RPBE": {"on_each_member's_sign": {"agree": 2, "disagree": 0}, "on_each_pair's_order": {"agree": 0, "disagree": 1}}, "all methods": {"on_each_member's_sign": {"agree": 2, "disagree": 0}, "on_each_pair's_order": {"agree": 0, "disagree": 1}}, "HSE06-D3(BJ) against r²SCAN+rVV10": {"on_each_member's_sign": {"agree": 2, "disagree": 0}, "on_each_pair's_order": {"agree": 1, "disagree": 0}, "mean_difference": -0.065, "mean_absolute_difference_as_percent_of_the_mean_size": 15.5, "mean_absolute_difference_in_changes_between_members_as_percent_of_their_mean_size": 25.0}, "rev-vdW-DF2 against r²SCAN+rVV10": {"on_each_member's_sign": {"agree": 2, "disagree": 0}, "on_each_pair's_order": {"agree": 0, "disagree": 1}, "mean_difference": 0.31, "mean_absolute_difference_as_percent_of_the_mean_size": 73.8, "mean_absolute_difference_in_changes_between_members_as_percent_of_their_mean_size": 400.0}, "RPBE against r²SCAN+rVV10": {"on_each_member's_sign": {"agree": 2, "disagree": 0}, "on_each_pair's_order": {"agree": 0, "disagree": 0, "too_close_to_tell": 1}, "mean_difference": 0.19, "mean_absolute_difference_as_percent_of_the_mean_size": 45.2, "mean_absolute_difference_in_changes_between_members_as_percent_of_their_mean_size": 150.0}}}, {"quantity": "the segregation energy from a deep layer to the lowest site in the second outermost layer of the atoms that it replaces, with any cover left in place, in eV", "methods_and_checks": ["Plane-wave PAW DFT on slabs in the DFT code, with no zero-point terms. The structures were relaxed with r²SCAN+rVV10, and any other method is a single point on those. This sort of step missed our check against measurements. Against 6 measured segregation enthalpies on Si(001) and Ge(001), r²SCAN+rVV10 was off by 0.29 eV on average (53% of their mean size), and too low in 4. On the same structures the error was 0.30 eV (53%) in HSE06-D3(BJ), 0.26 eV (47%) in rev-vdW-DF2, 0.28 eV (51%) in RPBE. Of 9 differences over 0.3 eV between those cases, r²SCAN+rVV10 had the right sign in 8, and was off by 0.39 eV (72%) on average. The references are all one laboratory's, from growth that may not have reached equilibrium, and no compound was checked. RPBE has no dispersion term, so can put a state that dispersion binds, as it does a large adsorbed molecule, far too high. The methods' agreement is therefore also counted without it. "], "members": [{"member": "GaAs", "note": "On a finer k-mesh, r²SCAN+rVV10 gives -0.16 eV.", "r²SCAN+rVV10": -0.21, "HSE06-D3(BJ)": -0.24, "rev-vdW-DF2": -0.17, "RPBE": -0.18}, {"member": "InP", "note": "Its own record lists a doubt. On a finer k-mesh, r²SCAN+rVV10 gives -0.29 eV.", "r²SCAN+rVV10": -0.35, "HSE06-D3(BJ)": -0.36, "rev-vdW-DF2": -0.1, "RPBE": -0.25}], "agreement": {"margin": 0.03, "all methods but RPBE": {"on_each_member's_sign": {"agree": 2, "disagree": 0}, "on_each_pair's_order": {"agree": 0, "disagree": 1}}, "all methods": {"on_each_member's_sign": {"agree": 2, "disagree": 0}, "on_each_pair's_order": {"agree": 0, "disagree": 1}}, "HSE06-D3(BJ) against r²SCAN+rVV10": {"on_each_member's_sign": {"agree": 2, "disagree": 0}, "on_each_pair's_order": {"agree": 1, "disagree": 0}, "mean_difference": -0.02, "mean_absolute_difference_as_percent_of_the_mean_size": 7.1, "mean_absolute_difference_in_changes_between_members_as_percent_of_their_mean_size": 14.3}, "rev-vdW-DF2 against r²SCAN+rVV10": {"on_each_member's_sign": {"agree": 2, "disagree": 0}, "on_each_pair's_order": {"agree": 0, "disagree": 1}, "mean_difference": 0.145, "mean_absolute_difference_as_percent_of_the_mean_size": 51.8, "mean_absolute_difference_in_changes_between_members_as_percent_of_their_mean_size": 150.0}, "RPBE against r²SCAN+rVV10": {"on_each_member's_sign": {"agree": 2, "disagree": 0}, "on_each_pair's_order": {"agree": 1, "disagree": 0}, "mean_difference": 0.065, "mean_absolute_difference_as_percent_of_the_mean_size": 23.2, "mean_absolute_difference_in_changes_between_members_as_percent_of_their_mean_size": 50.0}}}]}